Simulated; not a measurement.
{"formula": "RhCu", "space_group": "P4/nmm", "property": "Bader charges", "method": {"name": "r²SCAN, with Bader's analysis of the density", "program": "our DFT code", "known_error": "In our tests on over 100 crystals, our DFT code's and VASP's mean charges of an element differed by 0.01 e in the median, and by about 0.3 e at most, in perchlorates, where our DFT code's match a calculation with all the electrons."}, "notes": ["A Bader charge is not an oxidation state: in a salt it's usually smaller, and in an alloy it also counts how the atoms share the space.", "Our own script averages the atoms' charges, and gives any maximum of the density on a bond between two like atoms of a non-metal or metalloid to those atoms.", "Electrons between the atoms, as in an electride, count as an atom's unless the density has a maximum there."], "caution": "The crystal's structure or ground state is in some doubt; see the notes after the results.", "structure": {"origin_choice": 2, "cell": {"a": 2.685, "c": 7.053}, "sites": [["Rh", "2c", 0.25, 0.25, 0.129], ["Cu", "2c", 0.25, 0.25, 0.6139]], "relaxed_in": "r²SCAN", "starting_structure": "a calculated one from the Alexandria database"}, "values": {"mean_charges_e": {"Rh": -0.09, "Cu": 0.09}, "mean_basin_volumes_Å3": {"Rh": 14.2, "Cu": 11.2}}, "ground_state": {"method": "r²SCAN", "program": "our DFT code", "energy_above_hull_meV_per_atom": 35, "magnetic_order": "none"}, "notes_on_the_results": {"notes": ["The remaining notes are on the crystal's structure and ground state.", "Learned potentials relaxed some other structures of this formula and put them higher, and DFT didn't calculate them, so one may still be lower."]}, "run_times": {"this_property": ["Our DFT code, r²SCAN single point with Bader charges (4 atoms, 4,056 k-points): 19 s on 4 vCPUs (AMD EPYC)."]}}